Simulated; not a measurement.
{"formula": "Ag5Br6", "space_group": "C2/m", "property": "Bader charges", "method": {"name": "r²SCAN+rVV10, with Bader's analysis of the density", "program": "our DFT code", "known_error": "In our tests on over 100 crystals, our DFT code's and VASP's mean charges of an element differed by 0.01 e in the median, and by about 0.3 e at most, in perchlorates, where our DFT code's match a calculation with all the electrons."}, "notes": ["A Bader charge is not an oxidation state: in a salt it's usually smaller, and in an alloy it also counts how the atoms share the space.", "Our own script averages the atoms' charges, and gives any maximum of the density on a bond between two like atoms of a non-metal or metalloid to those atoms.", "Electrons between the atoms, as in an electride, count as an atom's unless the density has a maximum there."], "caution": "The crystal's structure or ground state is in some doubt; see the notes after the results.", "values": {"mean_charges_e": {"Ag": 0.56, "Br": -0.47}, "mean_basin_volumes_Å3": {"Ag": 18.9, "Br": 29.2}}, "structure": {"cell": {"a": 7.075, "b": 11.697, "c": 7.077, "beta": 112.75}, "sites": [["Ag", "2a", 0, 0, 0], ["Ag", "4g", 0, 0.3316, 0], ["Ag", "4h", 0, 0.1689, 0.5], ["Br", "4i", 0.2465, 0, 0.7487], ["Br", "8j", 0.2521, 0.1648, 0.2519]], "relaxed_in": "r²SCAN+rVV10", "starting_structure": "a calculated one from the Alexandria database"}, "ground_state": {"method": "r²SCAN+rVV10", "program": "our DFT code", "energy_above_hull_meV_per_atom": 0, "magnetic_order": "none"}, "notes_on_the_results": {"notes": ["The remaining notes are on the crystal's structure and ground state.", "By the formula's charges, there are holes on its Ag or its anions, which r²SCAN+rVV10 may spread too far. So the real crystal may have moments or a gap, as most other salts with such holes do in our calculations."]}, "run_times": {"this_property": ["Our DFT code, r²SCAN+rVV10 single point with Bader charges (11 atoms, 360 k-points): 32 s on 16 vCPUs (Intel Xeon)."]}}